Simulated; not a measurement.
{"formula": "SrZnOSe", "space_group": "P2_12_12_1", "property": "band gap", "method": {"name": "HSE06, without phonons or spin–orbit coupling, but for the values that name the coupling", "program": "dft", "known_error": "In our tests on 150 semiconductors to which it gave 1 to 4 eV, HSE06 missed the measured gap by 0.3 eV on average, and was up to about 1 eV too narrow in ionic ones."}, "notes": ["In our tests on 16 gaps under 4 eV, HSE06 with the coupling was 0.2 eV narrower than measured on average, and it can be 1 eV narrower in an ionic crystal."], "caution": "The crystal's structure or ground state is in some doubt; see the notes after the results.", "values": {"band_gap_eV": 3.36, "gap_type": "direct", "valence_top_at": "Γ", "conduction_bottom_at": "Γ", "least_direct_gap_eV": 3.36, "band_gap_with_spin_orbit_eV": 3.29}, "structure": {"cell": {"a": 6.043, "b": 6.931, "c": 7.758}, "sites": [["Sr", "4a", 0.0987, 0.0144, 0.157], ["Zn", "4a", 0.0831, 0.6687, 0.8957], ["O", "4a", 0.1266, 0.2145, 0.4147], ["Se", "4a", 0.1096, 0.3177, 0.8547]], "relaxed_in": "r²SCAN", "starting_structure": "a calculated one from the Open Quantum Materials Database"}, "ground_state": {"method": "r²SCAN", "program": "dft", "energy_above_hull_meV_per_atom": 53, "band_gap_eV": 2.77, "magnetic_order": "none"}, "notes_on_the_results": {"notes": ["The gap with spin–orbit coupling is HSE06's, less the 0.07 eV that the coupling takes from the gap in r²SCAN on this structure.", "The remaining notes are on the crystal's structure and ground state.", "Another structure of this formula, one from OQMD in space group P6_3mc, lies 53 meV per atom below the crystal."]}, "run_times": {"this_property": ["HSE06 single point with band energies (16 atoms, 36 k-points, bands at 6 k-points): 28 s on 16 vCPUs (Intel Xeon).", "r²SCAN+SOC single point with band energies (16 atoms, 36 k-points, with a search for the band edges over many further k-points): 1.7 min on 16 vCPUs (Intel Xeon).", "Together these used 35 vCPU-minutes.", "Of these, the runs added for a study of the band edges with spin–orbit coupling (methods run: r²SCAN+SOC) used 27 vCPU-minutes.", "A calculation may also rest on runs that weren't added for it."]}}